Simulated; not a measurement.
{"material": "amorphous SiO₂/largely crystalline HfO₂ with an oxide layer of 75% Sr and 25% B", "family": "dipole layers between amorphous silica and largely crystalline hafnia", "design": {"dopant": "B", "codopant": "Sr", "share": 75}, "added_cations_1e14_per_cm2": {"B": 1.81, "Sr": 5.44}, "method": "Learned potentials made this structure. NEP89 quenched the two films, and PET-MAD relaxed them, and then, with every mass set to 25 u, melted the middle of the stack at 5000 K, held it at 3200 K for 4.5 ps, cooled it to 1400 K in 9 ps and then to 100 K, and relaxed it. r²SCAN at 500 eV (PAW, Γ point, dipole correction) then relaxed it for up to 12 steps, towards 0.12 eV/Å. Atoms tagged 0 stayed where the potentials put them, and those tagged 2 moved as one body. The undoped stacks' and crystalline oxides' values were calculated beforehand in the DFT code, with the same PAW files. A threshold shift is the vacuum step of a blank, which is the same stack with a layer of HfO₂, less this stack's.", "check_against_measurements": "This method missed its check: for six elements, differences between mean shifts were 0.32 V off, where 0.25 was allowed and predicting no change gives 0.44. That supports a large change's direction, and not its size. The other quantities are unchecked. No measured shift was compared for B. Measured with Sr alone, in other stacks: the most negative of five caps of unknown dose (Kirsch et al., Applied Physics Letters, 2008), whose shifts were 0.25 to 0.6 V in size (Sivasubramani et al., VLSI Symposium 2007).", "limits": "There is no silicon channel, gate metal or fixed charge, and the layer was put at the interface by hand. The potentials have no explicit long-range electrostatics. PET-MAD's energies favour large dipoles more than r²SCAN's do, so it probably exaggerates differences between layers. The slab's free faces can set its gap. The melt's height is fixed by an assumed volume for each oxide, which the added thickness mostly repeats.", "note": "This is one small glass. Its step scatters from glass to glass by 0.6 to 1.2 V, depending on the layer, so only the mean of many is a prediction. A state's shares are as the DFT code divides it among the atoms, and another division would give other shares.", "zero_of_the_shifts": "The blank only adds HfO₂ to HfO₂, which should shift nothing, yet its vacuum step lies 0.26 ± 0.05 V from that of the stack with no layer, for an unknown cause. So the zero of these shifts is unsure by about that much, and those from the blank were mostly more negative than the measured ones.", "threshold_shift_of_all_cells_V": {"mean": -0.932, "standard_error": 0.089, "cells": 127, "mean_from_the_stack_with_no_layer": -0.661}, "r2SCAN": {"vacuum_step_hafnia_less_silica_eV": -1.722, "slab_gap_eV": 3.452, "highest_filled_state_shares": {"O": 0.94, "Si": 0.04, "Hf": 0.0, "Sr": 0.02, "B": 0.0}, "lowest_empty_state_shares": {"O": 0.38, "Si": 0.0, "Hf": 0.62, "Sr": 0.0, "B": 0.0}, "threshold_shift_V": 1.175, "largest_force_left_eV_per_angstrom": 0.342, "dopants": {"B": {"effective_coordination_number": 3.44, "oxygen_bond_angstrom": 1.422, "share_of_its_oxygens_on_Si": 0.86, "share_of_its_oxygens_on_Hf": 0.0}, "Sr": {"effective_coordination_number": 4.96, "oxygen_bond_angstrom": 2.49, "share_of_its_oxygens_on_Si": 0.7, "share_of_its_oxygens_on_Hf": 0.35}}, "Si_O_Si_bridges": 41, "oxygens_on_one_Si": 14, "O_O_bonds": 0}, "structure_from_the_learned_potentials": {"cell_angstrom": [10.5, 10.5, 29.0], "elements": "O O Si Si O O O O O Si O O O Si Si Si O O Si O Si O O Si O Si O Si O O O O O O O Si Si O Si O Si Si Si O O O Si Si O Si O O O O Si O O Si O O O O O O Si O O O O O Si O Hf O O O O Hf Hf Hf O O O O O Hf O Hf O Hf O O O O Hf Hf O O Hf O O O Hf Hf Hf O O O O Hf O O Hf O O Hf Hf O O O O O O O O Hf O Hf O O O O Hf O O O Hf Hf O Hf O O Hf O O Sr O B Sr O Sr O O Sr Sr O O Sr O O B", "tags": "01011100010100111110101100111011011000000010000101000001101110110101001122121222111121212111222212121112122211222112112212211112111212212221121211111111111111111", "positions_angstrom": [[4.548, 9.423, 6.324], [9.809, 3.509, 9.394], [1.286, 8.733, 8.933], [0.385, 2.368, 9.822], [5.413, 5.22, 13.665], [3.847, 1.6, 11.023], [8.358, 1.677, 8.494], [8.595, 7.397, 7.788], [8.01, 4.345, 7.599], [4.396, 5.428, 10.101], [7.079, 8.586, 5.835], [10.22, 1.206, 10.759], [4.397, 6.359, 8.711], [4.321, 5.8, 7.214], [3.003, 8.494, 13.188], [3.283, 0.662, 12.184], [3.582, 9.153, 14.592], [8.895, 6.366, 10.386], [8.707, 8.993, 15.589], [0.946, 1.65, 8.476], [9.328, 7.54, 9.288], [2.76, 8.645, 8.246], [5.979, 1.419, 9.752], [5.3, 6.526, 12.72], [8.089, 6.135, 5.608], [7.242, 4.876, 6.255], [7.577, 9.581, 14.536], [4.58, 2.283, 9.731], [3.74, 1.152, 13.7], [6.336, 0.711, 5.352], [3.7, 7.046, 13.017], [2.98, 5.284, 10.843], [6.229, 2.314, 7.392], [3.598, 9.566, 12.075], [2.045, 3.855, 13.046], [0.662, 1.818, 6.866], [0.393, 9.435, 6.258], [3.767, 2.085, 8.326], [6.037, 2.273, 5.794], [2.039, 2.406, 6.29], [8.977, 3.139, 8.063], [6.831, 1.205, 8.392], [0.504, 10.449, 11.419], [0.237, 0.528, 5.959], [6.647, 10.227, 7.771], [4.456, 2.57, 5.653], [3.451, 2.866, 6.909], [4.009, 0.177, 15.016], [1.895, 8.942, 5.817], [1.778, 4.434, 11.568], [9.952, 2.892, 6.781], [6.951, 3.549, 5.283], [3.434, 4.455, 7.191], [9.718, 8.455, 5.665], [8.378, 7.651, 6.2], [4.9, 3.869, 9.882], [1.553, 3.153, 10.575], [3.227, 8.516, 6.672], [3.055, 0.7, 16.182], [1.428, 8.269, 13.277], [1.666, 0.748, 12.32], [3.613, 6.975, 6.344], [0.569, 5.477, 11.576], [5.401, 6.179, 11.124], [6.135, 9.835, 6.274], [8.951, 8.931, 9.954], [0.512, 7.299, 9.11], [9.69, 7.418, 12.719], [0.296, 9.447, 7.872], [5.799, 5.492, 6.648], [9.564, 6.005, 11.856], [1.334, 9.569, 10.339], [1.56, 0.194, 22.188], [5.395, 8.948, 21.709], [3.644, 2.272, 18.532], [0.192, 0.198, 23.661], [1.391, 7.192, 20.059], [9.397, 1.944, 23.288], [1.559, 7.194, 22.187], [9.397, 8.942, 23.291], [1.236, 5.643, 17.936], [8.982, 5.199, 18.396], [6.629, 0.293, 20.013], [8.84, 10.242, 16.629], [5.44, 7.197, 23.667], [8.0, 7.186, 18.446], [8.252, 0.194, 23.716], [5.285, 5.58, 19.586], [2.672, 1.944, 21.904], [0.036, 5.7, 19.592], [6.278, 3.719, 19.948], [1.651, 8.98, 18.103], [0.192, 7.197, 23.661], [8.252, 3.694, 23.715], [4.144, 8.943, 23.292], [6.808, 7.194, 22.193], [8.047, 7.603, 16.217], [0.144, 5.45, 21.703], [2.774, 0.205, 18.242], [7.92, 1.944, 21.904], [4.128, 7.304, 19.614], [9.227, 7.246, 20.133], [7.607, 3.783, 17.802], [1.559, 3.694, 22.187], [5.305, 8.997, 19.508], [8.251, 7.193, 23.717], [5.44, 0.196, 23.665], [7.921, 5.445, 21.904], [1.965, 3.746, 16.097], [5.285, 1.882, 19.58], [7.922, 8.943, 21.905], [5.44, 3.696, 23.667], [4.144, 5.444, 23.293], [1.198, 1.747, 17.964], [0.939, 3.706, 19.854], [4.145, 1.943, 23.294], [7.864, 0.404, 18.238], [6.504, 5.643, 17.953], [0.145, 8.948, 21.704], [5.394, 5.449, 21.709], [6.59, 7.212, 20.06], [0.192, 3.695, 23.659], [2.999, 3.695, 23.715], [6.93, 8.993, 18.205], [4.113, 0.159, 19.804], [0.047, 1.738, 19.568], [8.878, 2.33, 18.592], [6.809, 0.193, 22.193], [9.381, 10.465, 19.479], [3.656, 4.961, 18.674], [6.926, 1.171, 13.605], [3.0, 0.194, 23.715], [2.763, 7.204, 18.101], [0.144, 1.949, 21.702], [2.673, 8.944, 21.901], [1.377, 0.177, 20.037], [9.396, 5.444, 23.289], [6.808, 3.694, 22.193], [5.393, 1.949, 21.709], [2.208, 3.682, 18.011], [9.897, 7.757, 17.918], [2.999, 7.194, 23.714], [0.125, 8.812, 19.508], [2.672, 5.444, 21.902], [10.054, 8.591, 14.77], [9.905, 5.968, 15.922], [6.21, 7.733, 13.168], [10.472, 8.473, 13.323], [7.731, 9.136, 11.916], [3.504, 6.78, 16.399], [5.58, 7.922, 15.751], [8.144, 3.962, 15.998], [8.772, 4.966, 12.762], [1.362, 2.037, 14.61], [7.219, 3.61, 13.744], [5.604, 0.09, 15.337], [10.124, 9.748, 12.586], [3.235, 5.166, 14.651], [6.463, 1.922, 17.884], [4.177, 9.129, 17.803], [6.736, 0.207, 14.459]]}, "structure_after_r2SCAN": {"cell_angstrom": [10.5, 10.5, 29.0], "elements": "O O Si Si O O O O O Si O O O Si Si Si O O Si O Si O O Si O Si O Si O O O O O O O Si Si O Si O Si Si Si O O O Si Si O Si O O O O Si O O Si O O O O O O Si O O O O O Si O Hf O O O O Hf Hf Hf O O O O O Hf O Hf O Hf O O O O Hf Hf O O Hf O O O Hf Hf Hf O O O O Hf O O Hf O O Hf Hf O O O O O O O O Hf O Hf O O O O Hf O O O Hf Hf O Hf O O Hf O O Sr O B Sr O Sr O O Sr Sr O O Sr O O B", "tags": "01011100010100111110101100111011011000000010000101000001101110110101001122121222111121212111222212121112122211222112112212211112111212212221121211111111111111111", "positions_angstrom": [[4.548, 9.423, 6.324], [9.811, 3.515, 9.395], [1.286, 8.733, 8.933], [0.436, 2.418, 9.808], [5.706, 5.421, 13.538], [3.899, 1.874, 10.997], [8.358, 1.677, 8.494], [8.595, 7.397, 7.788], [8.01, 4.345, 7.599], [4.556, 5.447, 10.076], [7.079, 8.586, 5.835], [10.328, 1.271, 10.8], [4.397, 6.359, 8.711], [4.321, 5.8, 7.214], [3.327, 8.673, 12.984], [3.453, 0.827, 12.097], [3.933, 9.318, 14.38], [8.936, 6.44, 10.406], [9.169, 9.198, 15.476], [0.946, 1.65, 8.476], [9.337, 7.576, 9.263], [2.76, 8.645, 8.246], [5.99, 1.412, 9.749], [5.636, 6.681, 12.53], [8.089, 6.135, 5.608], [7.242, 4.876, 6.255], [7.974, 9.702, 14.396], [4.65, 2.368, 9.66], [4.039, 1.315, 13.55], [6.336, 0.711, 5.352], [4.059, 7.259, 12.762], [3.209, 5.242, 10.934], [6.229, 2.314, 7.392], [3.856, 9.769, 11.865], [2.051, 3.958, 13.024], [0.662, 1.818, 6.866], [0.393, 9.435, 6.258], [3.767, 2.085, 8.326], [6.037, 2.273, 5.794], [2.039, 2.406, 6.29], [8.977, 3.139, 8.063], [6.831, 1.205, 8.392], [0.689, 10.533, 11.396], [0.237, 0.528, 5.959], [6.647, 10.227, 7.771], [4.456, 2.57, 5.653], [3.451, 2.866, 6.909], [4.389, 0.325, 14.822], [1.895, 8.942, 5.817], [1.892, 4.456, 11.511], [9.952, 2.892, 6.781], [6.951, 3.549, 5.283], [3.434, 4.455, 7.191], [9.718, 8.455, 5.665], [8.378, 7.651, 6.2], [5.076, 3.924, 9.733], [1.645, 3.206, 10.49], [3.227, 8.516, 6.672], [3.474, 0.86, 16.0], [1.762, 8.406, 13.066], [1.842, 0.814, 12.308], [3.613, 6.975, 6.344], [0.696, 5.497, 11.351], [5.668, 6.195, 10.975], [6.135, 9.835, 6.274], [9.001, 8.989, 9.883], [0.512, 7.299, 9.11], [10.069, 7.374, 12.762], [0.296, 9.447, 7.872], [5.799, 5.492, 6.648], [9.753, 6.08, 11.767], [1.437, 9.634, 10.283], [2.113, 0.463, 21.896], [5.948, 9.217, 21.417], [4.168, 2.48, 18.284], [0.744, 0.467, 23.369], [1.918, 7.44, 19.762], [9.95, 2.212, 22.996], [2.112, 7.463, 21.895], [9.95, 9.211, 22.999], [1.803, 5.887, 17.696], [9.531, 5.489, 18.034], [7.175, 0.564, 19.744], [9.282, 10.632, 16.28], [5.993, 7.466, 23.375], [8.55, 7.453, 18.121], [8.804, 0.462, 23.424], [5.85, 5.841, 19.304], [3.224, 2.213, 21.612], [0.6, 5.89, 19.295], [6.866, 3.977, 19.66], [2.165, 9.202, 17.84], [0.745, 7.466, 23.369], [8.804, 3.963, 23.423], [4.697, 9.212, 23.0], [7.361, 7.463, 21.901], [8.449, 7.769, 15.965], [0.697, 5.719, 21.412], [3.295, 0.428, 18.034], [8.472, 2.213, 21.612], [4.693, 7.546, 19.346], [9.841, 7.472, 19.738], [8.108, 4.05, 17.534], [2.112, 3.963, 21.895], [5.852, 9.248, 19.218], [8.804, 7.462, 23.426], [5.993, 0.465, 23.373], [8.473, 5.714, 21.612], [2.646, 3.871, 15.891], [5.83, 2.138, 19.306], [8.475, 9.212, 21.613], [5.993, 3.965, 23.375], [4.696, 5.712, 23.001], [1.694, 2.001, 17.666], [1.504, 3.948, 19.604], [4.697, 2.212, 23.002], [8.4, 0.672, 17.98], [7.014, 5.888, 17.647], [0.698, 9.217, 21.412], [5.946, 5.718, 21.418], [7.172, 7.479, 19.764], [0.744, 3.964, 23.367], [3.552, 3.964, 23.423], [7.433, 9.286, 17.907], [4.675, 0.403, 19.55], [0.57, 2.011, 19.281], [9.422, 2.628, 18.293], [7.362, 0.462, 21.901], [9.914, 10.787, 19.243], [4.226, 5.176, 18.462], [7.251, 1.186, 13.296], [3.552, 0.463, 23.424], [3.291, 7.441, 17.858], [0.697, 2.218, 21.41], [3.226, 9.213, 21.609], [1.922, 0.452, 19.752], [9.949, 5.713, 22.997], [7.361, 3.963, 21.901], [5.946, 2.218, 21.417], [2.791, 3.923, 17.783], [10.169, 8.515, 17.561], [3.551, 7.463, 23.422], [0.631, 9.098, 19.197], [3.225, 5.713, 21.61], [10.49, 8.739, 14.647], [9.814, 6.016, 14.925], [6.578, 7.884, 12.918], [10.798, 8.56, 13.218], [7.861, 9.547, 11.773], [4.008, 6.957, 16.162], [6.024, 8.065, 15.488], [8.442, 4.1, 15.666], [9.016, 5.085, 12.794], [1.664, 2.134, 14.754], [7.327, 3.628, 13.501], [5.984, 0.237, 15.117], [10.302, 9.734, 12.463], [3.453, 5.434, 14.394], [6.99, 2.175, 17.619], [4.677, 9.356, 17.552], [7.121, 0.295, 14.255]]}, "run_times": ["melt and quench of 2 cells with the learned potential PET-MAD, 64 runs (161 atoms): 2,542 to 6,473 s each on 4 vCPUs (AMD EPYC, Intel Xeon).", "r²SCAN relaxation, 127 runs (161 atoms): 115 to 875 s each on 16 vCPUs (AMD EPYC, Intel Xeon).", "HSE06 single point, 4 runs (161 atoms): 391 to 465 s each on 16 vCPUs (AMD EPYC)."]}